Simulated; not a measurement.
{"formula": "Tl2HfSe3", "space_group": "P2_1/m", "property": "point defect", "of": {"defect": "As on Se's site", "site": ["Se", "2e", 0.6913, 0.25, 0.0139]}, "method": {"name": "r²SCAN+rVV10 supercell at one k-point, searched from several starting structures in PBEsol, corrected for its size, and set against HSE06's band edges", "program": "VASP 6.6.1, with our DFT code for the band edges and the permittivity, and pydefect 0.10.1 for the correction", "known_error": "Twenty-four acceptors' levels were 0.26 eV from measured ones on average, and mostly too deep; formation energies were 0.5 eV off for Schottky and Frenkel pairs, nearly all in halides, and a like calculation of neutral oxygen vacancies was 0.8 eV off."}, "notes": ["Only the nearest neighbours are listed, so longer bonds may be left out.", "The remaining notes are on the crystal's structure and ground state.", "Without spin–orbit coupling, a narrow gap in r²SCAN+rVV10 of a compound of Sb, Te, Hg or Tl can be too wide as well as too narrow.", "With spin–orbit coupling a gap in r²SCAN+rVV10 is usually too narrow, so it needn't be nearer the real one than the gap without."], "caution": "Some of these results are doubtful; see the notes after them.", "values": {"host_band_gap_eV": 1.02, "stable_charges": [0, -1], "transition_levels": [{"charges": "0/-1", "above_valence_band_eV": 0.01, "below_conduction_band_eV": 1.02, "kind": "shallow acceptor"}], "formation_energy_with_fermi_level_at_valence_band_top_eV": {"0": 0.69, "-1": 0.7}, "formation_energy_with_fermi_level_in_mid_gap_eV": 0.19, "growth_for_these_energies": {"favours_the_defect": "most", "chemical_potentials_from_elements_at_0_K_eV": {"As": 0.0, "Se": -1.06}, "in_equilibrium_with": ["solid Tl₄HfSe₄ from the Materials Project", "solid HfAs₂ from the Materials Project"]}}, "structure": {"cell": {"a": 8.146, "b": 3.882, "c": 10.623, "beta": 97.39}, "sites": [["Tl", "2e", 0.0639, 0.25, 0.1587], ["Tl", "2e", 0.7504, 0.25, 0.5038], ["Hf", "2e", 0.4101, 0.25, 0.8345], ["Se", "2e", 0.1307, 0.25, 0.69], ["Se", "2e", 0.4526, 0.25, 0.2891], ["Se", "2e", 0.6913, 0.25, 0.0139]], "relaxed_in": "r²SCAN+rVV10", "starting_structure": "a measured one from the Crystallography Open Database"}, "ground_state": {"method": "r²SCAN+rVV10", "program": "our DFT code", "energy_above_hull_meV_per_atom": 0, "magnetic_order": "none"}, "notes_on_the_results": {"notes": ["Charges from +1 to −1 were calculated, in a supercell of 48 atoms whose images lie 11.3 Å apart. There, at one mean-value k-point, away from Γ, VASP relaxed eleven defect structures with PBEsol, and then, with r²SCAN+rVV10, the best at each charge that the defect held. A relaxation stops, often at its first step in the second functional, once it is predicted to gain under 4 meV more in the first or 8 meV in the second, and that gain is counted. One that runs out of steps may have up to 50 meV left. The size correction (after Kumagai and Oba) uses a static permittivity of 21 to 29 by axis. Of three sites it is on the one that is lowest at a charge of −1, by 0.07 and 0.20 eV in PBEsol. Its other charges were started only there, and on another site its levels may differ.", "Aligned by the mean electrostatic potential, HSE06's valence-band top lies 0.08 eV below r²SCAN+rVV10's, and its conduction-band bottom 0.20 eV above r²SCAN+rVV10's, whose gap is 0.75 eV with the supercell's settings. These values leave out spin–orbit coupling, which narrows the ground state's gap by 0.13 eV. Unless it is said below, a deep level stays put while those edges move, so its depth changes by that edge's shift.", "The level (0/−1) is shallow: no deeper state of its hole was found by a search that began in PBEsol, and a hydrogen-like model with a calculated band mass of 0.32 free-electron masses binds it by under 0.01 eV.", "At a charge of −1, it has 3 Hf at 2.67 to 2.73 Å and 1 Tl at 3.08 Å, where Se had 3 Hf at 2.72 to 2.78 Å and 1 Tl at 3.22 Å.", "With the Fermi level at the valence-band top, the formation energy is 1.06 eV at a charge of +1. By these runs that charge is never stable, and in a larger cell the defect may not keep it.", "With the Fermi level less than 0.32 eV below the conduction-band bottom its energy is below zero, so it would form until it had pushed the Fermi level back."]}, "run_times": {"this_property": ["Our DFT code, r²SCAN single point, 2 runs (12 atoms): 16 s (30 k-points) and 35 s (120 k-points) on 4 vCPUs (AMD EPYC).", "Our DFT code, r²SCAN single point with band energies (12 atoms, 72 k-points, bands at 137 k-points): 18 s on 16 vCPUs (AMD EPYC).", "Our DFT code, r²SCAN single point with band energies (12 atoms, 72 k-points, bands at 28 k-points): 30 s on 4 vCPUs (AMD EPYC).", "Our DFT code, HSE06 single point with band energies (12 atoms, 48 k-points, bands at 1 k-point): 3.3 min on 16 vCPUs (AMD EPYC).", "Our DFT code, r²SCAN single point with band energies (12 atoms, 70 k-points, bands at 4 k-points): 19 s on 4 vCPUs (AMD EPYC).", "Our DFT code, r²SCAN DFPT Γ-point phonons, permittivity and Born charges with their ground state (12 atoms, 72 k-points, 270-point k-mesh for the density and further k-points of its own for the field's response): 11 s on one H100 GPU.", "pydefect, finite-size charge corrections, 12 runs: 2 s each on 4 vCPUs (AMD EPYC), summing to 24 s.", "Its runs, timed or not, include those on the perfect crystal, and any on an element, but not those behind its hull of competing phases."]}}